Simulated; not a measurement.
{"formula": "As2S5", "space_group": "C2/c", "property": "dielectric response", "method": {"name": "r²SCAN perturbation theory for the field, and r²SCAN+rVV10 finite displacements for the vibrations, at 0 K", "program": "dft", "known_error": "In our tests against measurements, in r²SCAN, electronic permittivities of main-group and closed-shell compounds were typically 4% too high (65 crystals), and static ones under 20 were 4% off (85, mostly measured at room temperature)."}, "notes": ["The indices and the reflectance, at normal incidence, hold well below the gap and above the vibrations, and the polarisability is by Clausius and Mossotti's relation. A single permittivity is a mean over directions, and the single index and the reflectance follow from the mean electronic permittivity. The principal indices are listed lowest first, and the birefringence is their spread.", "Tensors have x along a and y in the plane of a and b, and a Born tensor is that of the atom at its site's listed position, with a row for each direction of the field. An element's sites are numbered in the structure's order.", "The listed frequencies are harmonic, at Γ and transverse, with each degenerate set given once. Stability away from Γ wasn't calculated.", "The remaining notes are on the crystal's structure and ground state.", "The gap in r²SCAN+rVV10 is typically 20 to 30% too narrow, by our tests."], "values": {"static_permittivity": 9.26, "electronic_permittivity": 6.89, "ionic_permittivity": 2.37, "refractive_index": 2.62, "principal_refractive_indices": [2.232, 2.361, 3.18], "birefringence": 0.948, "reflectance_below_the_gap": 0.201, "electronic_polarisability_Å3_per_formula_unit": 27.8, "static_permittivity_tensor": [[7.52, 0, -2.57], [0, 5.53, 0], [-2.57, 0, 14.7]], "electronic_permittivity_tensor": [[6.2, 0, -1.57], [0, 4.98, 0], [-1.57, 0, 9.48]], "born_charges_e": [{"site": "As", "mean": 2.31, "tensor": [[2.17, 0.26, -0.56], [-0.07, 1.27, 0.17], [-0.41, 0.94, 3.48]]}, {"site": "S1", "mean": -1.54, "tensor": [[-1.92, 0, -0.06], [0, -0.74, 0], [-0.2, 0, -1.96]]}, {"site": "S2", "mean": -0.01, "tensor": [[0.04, -0.06, 0], [-0.01, -0.11, 0.95], [0.03, -0.06, 0.03]]}, {"site": "S3", "mean": -1.53, "tensor": [[-1.25, -0.84, 0.6], [-0.54, -0.79, 0.2], [0.48, 0.95, -2.54]]}], "infrared_active_frequencies_cm-1": [47, 59, 61, 89, 90, 105, 109, 132, 155, 174, 176, 281, 306, 329, 342, 378, 385, 536], "permittivity_that_each_adds": [0.04, 0.0, 0.06, 0.0, 0.0, 0.14, 0.02, 0.39, 0.0, 0.36, 0.0, 0.9, 0.26, 0.0, 0.0, 0.08, 0.08, 0.02], "other_optical_frequencies_cm-1": [34, 62, 80, 82, 94, 111, 130, 136, 173, 185, 202, 233, 288, 289, 333, 341, 355, 378, 378, 380, 542], "highest_polar_longitudinal_frequency_cm-1": 539}, "measured": ["Measured on As2S5 (amorphous): refractive index 2.2 (at 633 nm)."], "structure": {"cell": {"a": 14.224, "b": 8.616, "c": 6.201, "beta": 112.05}, "sites": [["As", "8f", 0.1263, 0.0888, 0.2716], ["S", "4e", 0, 0.9137, 0.25], ["S", "8f", 0.0399, 0.4197, 0.4195], ["S", "8f", 0.223, 0.077, 0.665]], "relaxed_in": "r²SCAN+rVV10", "starting_structure": "a calculated one from the Open Quantum Materials Database"}, "ground_state": {"method": "r²SCAN+rVV10", "program": "dft", "energy_above_hull_meV_per_atom": 67, "magnetic_order": "none"}, "notes_on_the_results": {"notes": ["Of the 2.37 that the ions add to the mean permittivity, 0.90 comes from the vibration at 281 cm⁻¹ (kinetic energy 76% S and 24% As), 0.39 from that at 132 cm⁻¹ (55% S and 45% As) and 0.36 from that at 174 cm⁻¹ (62% S and 38% As). The lowest vibration that adds 0.1 or more is at 105 cm⁻¹ (84% S and 16% As), and adds 0.14. The polar vibrations' mean frequency, weighted by what each adds and taken over inverse squares, is 169 cm⁻¹. That leaves out those under 61 cm⁻¹, which together add only 0.05.", "The lowest optical vibration's kinetic energy is 70% S and 30% As, and the highest one's 100% S.", "The structure's symmetry forbids piezoelectricity."]}, "run_times": {"this_property": ["r²SCAN+rVV10 finite-difference Γ-point phonons with their ground state (14 atoms, 50 k-points): 91 s on 16 vCPUs (AMD EPYC).", "r²SCAN DFPT permittivity and Born charges with their ground state (14 atoms, 50 k-points, further k-points of its own for the field's response): 57 s on 16 vCPUs (AMD EPYC).", "Together these used 39 vCPU-minutes."]}}